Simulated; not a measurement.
{"formula": "Sr2EuSbO6", "space_group": "P2_1/c", "property": "band gap", "method": {"name": "HSE06, without phonons or spin–orbit coupling", "program": "dft", "known_error": "We have no test on trivalent europium, whose empty 4f level may set the gap, and in our tests on three chalcogenides of divalent europium, whose gaps start from 4f levels, HSE06 was 1 to 1.5 eV narrower than the measured gap."}, "notes": ["The least direct gap is taken within one spin.", "HSE06's band edges were sought on its k-mesh, at points where the ground state's bands lie at or near their edges, and where its own levels pointed to a narrower gap. So a place that symmetry doesn't fix is usually taken from those bands, and is only rough.", "Spin–orbit coupling, which is left out, splits a partly filled f shell, and may change this gap markedly.", "Coordinates of k are in the reciprocal axes of the conventional cell.", "The remaining notes are on the crystal's structure and ground state.", "r²SCAN puts Eu's filled 4f levels too high, which narrows the gap of a compound of divalent Eu or closes it, and its volume can be 5% too small. It also binds trivalent Eu too weakly, by about 0.6 eV for each Eu atom beyond its usual error, in our test against measurement.", "r²SCAN can choose the wrong magnetic order, or give one to a crystal that really has none."], "caution": "The crystal's structure or ground state is in some doubt; see the notes after the results.", "values": {"band_gap_eV": 3.64, "gap_type": "indirect", "valence_top_at": "zone-boundary point k = (0.5, 0, −1)", "conduction_bottom_at": "near k = (0.5, 0.4, −1)", "least_direct_gap_eV": 3.68, "least_direct_gap_at": "zone-boundary point k = (0.5, 0, −1)", "band_gap_with_spin_orbit_eV": null}, "structure": {"cell": {"a": 5.86, "b": 5.924, "c": 10.199, "beta": 125.44}, "sites": [["Sr", "4e", 0.2409, 0.0376, 0.7504], ["Eu", "2a", 0, 0, 0], ["Sb", "2d", 0.5, 0, 0.5], ["O", "4e", 0.1884, 0.1961, 0.4587], ["O", "4e", 0.2603, 0.7282, 0.4516], ["O", "4e", 0.3523, 0.0278, 0.2684]], "relaxed_in": "r²SCAN", "starting_structure": "a calculated one from the Open Quantum Materials Database"}, "ground_state": {"method": "r²SCAN", "program": "dft", "energy_above_hull_meV_per_atom": 0, "band_gap_eV": 0.57, "band_gap_with_spin_orbit_eV": 0.55, "magnetic_order": "ferromagnetic"}, "notes_on_the_results": {"notes": ["Both edges belong to the majority spin.", "HSE06 with spin–orbit coupling isn't set up here for magnets. The change that the coupling makes in r²SCAN would leave a gap of 3.62 eV, but what it does to this partly filled shell there needn't hold in HSE06.", "The remaining notes are on the crystal's structure and ground state.", "Learned potentials relaxed some other structures of this formula and put them higher, and DFT didn't calculate them, so one may still be lower.", "Its Eu has a moment of about 6 μB, which marks it as trivalent, or nearly so. The real trivalent ion has no moment in its ground state, since its orbital moment, which is left out here, cancels its spin. r²SCAN also puts its one empty majority-spin 4f level at or just above the Fermi level, which closes any real gap or makes it far too narrow."]}, "run_times": {"this_property": ["HSE06 single point with band energies (20 atoms, 24 k-points, bands at 7 k-points, spin-polarised): 2.3 min on 16 vCPUs (AMD EPYC)."]}}